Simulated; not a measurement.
{"formula": "Ba4Te2SeS", "space_group": "P2/m", "property": "band gap under pressure", "method": {"name": "r²SCAN+rVV10, from cells of slightly less and more volume with the shape and atoms relaxed, at 0 K", "program": "dft", "known_error": "In our tests of r²SCAN on nine mostly stiff crystals without moments, the gap's dE/d ln V was on average 1.0 eV from the measured one and its dE/dP 7 meV per GPa, though a soft crystal's error per GPa can be many times that."}, "notes": ["The slopes leave out spin–orbit coupling, which can change them.", "The remaining notes are on the crystal's structure and ground state.", "The gap in r²SCAN+rVV10 is typically 20 to 30% too narrow, by our tests.", "With spin–orbit coupling a gap in r²SCAN+rVV10 is usually too narrow, so it needn't be nearer the real one than the gap without."], "values": {"gap_slope_with_pressure_meV_per_GPa": -53.5, "gap_slope_with_log_volume_eV": 1.99, "least_direct_gap_slope_with_log_volume_eV": 2.0, "hydrostatic_bulk_modulus_GPa": 37.3}, "structure": {"cell": {"a": 8.259, "b": 4.767, "c": 8.297, "beta": 109.37}, "sites": [["Ba", "2m", 0.2479, 0, 0.7322], ["Ba", "2n", 0.2603, 0.5, 0.27], ["Te", "1a", 0, 0, 0], ["Te", "1e", 0.5, 0.5, 0], ["Se", "1f", 0, 0.5, 0.5], ["S", "1g", 0.5, 0, 0.5]], "relaxed_in": "r²SCAN+rVV10", "starting_structure": "a calculated one from the Alexandria database"}, "ground_state": {"method": "r²SCAN+rVV10", "program": "dft", "energy_above_hull_meV_per_atom": 24, "band_gap_eV": 1.91, "band_gap_with_spin_orbit_eV": 1.68, "magnetic_order": "none"}, "notes_on_the_results": {"notes": ["With 2% less and more volume (steps of 0.02 in ln V), and the shape and atoms relaxed, the pressure changes by +0.78 and −0.71 GPa, which is a bulk modulus of 37.3 GPa. Each 1% of volume changes a by 0.33%, b by 0.34% and c by 0.33%, and the angles too.", "The r²SCAN+rVV10 gap changes by −41 meV when squeezed and by +39 meV when stretched, so dE/d ln V is 1.99 eV and dE/dP is −53.5 meV per GPa.", "The gap stays direct, so the least direct gap has nearly the same slope."]}, "run_times": {"this_property": ["r²SCAN+rVV10 relaxation in a fixed cell, 7 runs (8 atoms, 120 k-points): from 8 s (1 step) to 17 s (3 steps) on 16 vCPUs (AMD EPYC), summing to 85 s.", "r²SCAN+rVV10 single point with band energies, 3 runs (8 atoms, 32 k-points, bands at 56 k-points): 8 s each on 16 vCPUs (AMD EPYC), summing to 24 s.", "Together these used 29 vCPU-minutes."]}}